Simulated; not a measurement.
{"formula": "BeSiAsP", "space_group": "I2_12_12_1", "property": "electronic permittivity and Born charges", "method": {"name": "HSE06 perturbation theory, with the ions held, on the structure from r²SCAN", "program": "dft", "known_error": "In our tests of HSE06 on 19 crystals without moments, the electronic permittivity was typically 2% from the measured one, and at worst 35% too low."}, "notes": ["Those differ slightly, which adds to the error of any difference between the runs, and can by itself fail a check.", "The indices and the reflectance, at normal incidence, hold well below the gap and above the vibrations, and the polarisability is by Clausius and Mossotti's relation. A single permittivity is a mean over directions, and the single index and the reflectance follow from the mean electronic permittivity. The principal indices are listed lowest first, and the birefringence is their spread.", "Tensors have x along a and y in the plane of a and b, and a Born tensor is that of the atom at its site's listed position, with a row for each direction of the field.", "The structure's stability wasn't tested in HSE06.", "The remaining notes are on the crystal's structure and ground state.", "The gap in r²SCAN is typically 20 to 30% too narrow, by our tests."], "caution": "Some of these results are doubtful; see the notes after them.", "values": {"electronic_permittivity": 8.82, "refractive_index": 2.97, "principal_refractive_indices": [2.961, 2.967, 2.982], "birefringence": 0.02, "reflectance_below_the_gap": 0.246, "electronic_polarisability_Å3_per_formula_unit": 12.3, "electronic_permittivity_tensor": [[8.8, 0, 0], [0, 8.77, 0], [0, 0, 8.89]], "born_charges_e": [{"site": "Be", "mean": 1.07, "tensor": [[1.1, 0.17, 0], [-0.22, 1.1, 0], [0, 0, 1.02]]}, {"site": "Si", "mean": 1.82, "tensor": [[1.74, -0.35, 0], [0.17, 1.77, 0], [0, 0, 1.96]]}, {"site": "As", "mean": -1.29, "tensor": [[-1.14, 0, 0], [0, -1.32, 0.11], [0, 0.28, -1.4]]}, {"site": "P", "mean": -1.61, "tensor": [[-1.69, 0, 0.12], [0, -1.55, 0], [0.17, 0, -1.59]]}]}, "structure": {"cell": {"a": 5.221, "b": 5.233, "c": 10.416}, "sites": [["Be", "4c", 0, 0.25, 0.119], ["Si", "4c", 0, 0.25, 0.6213], ["As", "4a", 0.7692, 0, 0.25], ["P", "4b", 0.25, 0.0107, 0]], "relaxed_in": "r²SCAN", "starting_structure": "a calculated one from the Open Quantum Materials Database"}, "ground_state": {"method": "r²SCAN", "program": "dft", "energy_above_hull_meV_per_atom": 8, "magnetic_order": "none"}, "notes_on_the_results": {"notes": ["The field's k-mesh was a little too coarse. So HSE06's response is corrected by two thirds of the change that r²SCAN shows from that mesh to a converged one, since HSE06's electronic permittivity changed by about that share in our tests. Uncorrected, the mean electronic permittivity is 8.60.", "Where the gap without exact exchange is narrow or closed, as it is here, HSE06's electronic permittivity can be far off."]}, "run_times": {"this_property": ["HSE06 single point (8 atoms, 72 k-points): 15 s on 16 vCPUs (AMD EPYC).", "HSE06 DFPT permittivity and Born charges with their ground state (8 atoms, 72 k-points): 58 min on 16 vCPUs (AMD EPYC).", "r²SCAN DFPT permittivity and Born charges with their ground state (8 atoms, 72 k-points): 82 s on 4 vCPUs (AMD EPYC).", "r²SCAN DFPT permittivity and Born charges with their ground state (8 atoms, 144 k-points, 9×9×9 k-mesh for the density and further k-points of its own for the field's response): 28 s on 16 vCPUs (AMD EPYC).", "Together these used 16 vCPU-hours."]}}